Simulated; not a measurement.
{"formula": "Sr3Cr2HfO9", "space_group": "C2", "property": "Bader charges", "method": {"name": "r²SCAN+U (U = 1 eV on Cr), with Bader's analysis of the density", "program": "our DFT code", "known_error": "In our tests on over 100 crystals, our DFT code's and VASP's mean charges of an element differed by 0.01 e in the median, and by about 0.3 e at most, in perchlorates, where our DFT code's match a calculation with all the electrons."}, "notes": ["Sites are numbered by element in the order of the structure's list, and are given only where an element's atoms differ by 0.05 e or more.", "A Bader charge is not an oxidation state: in a salt it's usually smaller, and in an alloy it also counts how the atoms share the space.", "Our own script averages the atoms' charges, and gives any maximum of the density on a bond between two like atoms of a non-metal or metalloid to those atoms.", "The values leave out spin–orbit coupling.", "The remaining notes are on the crystal's structure and ground state.", "r²SCAN+U can choose the wrong magnetic order, or give one to a crystal that really has none.", "With a U, an order of the d orbitals can distort a crystal far more than it really does."], "structure": {"cell": {"a": 9.531, "b": 5.564, "c": 6.796, "beta": 90.85}, "sites": [["Sr", "2a", 0, 0, 0], ["Sr", "4c", 0.1678, 0.4987, 0.676], ["Cr", "4c", 0.1651, 0.4965, 0.159], ["Hf", "2b", 0, 0.9991, 0.5], ["O", "2a", 0, 0.5066, 0], ["O", "4c", 0.0831, 0.2533, 0.3213], ["O", "4c", 0.0843, 0.7372, 0.3237], ["O", "4c", 0.1772, 0.0004, 0.6743], ["O", "4c", 0.2483, 0.2617, 0.0014]], "relaxed_in": "r²SCAN+U (U = 1 eV on Cr)", "starting_structure": "a calculated one from the Alexandria database"}, "values": {"mean_charges_e": {"Sr": 1.63, "Cr": 2.1, "Hf": 2.63, "O": -1.3}, "charges_of_unlike_sites_e": {"O1": -1.22, "O2": -1.34, "O3": -1.33, "O4": -1.31, "O5": -1.27}, "mean_basin_volumes_Å3": {"Sr": 15.6, "Cr": 6.7, "Hf": 9.4, "O": 12.3}}, "ground_state": {"method": "r²SCAN+U", "program": "our DFT code", "energy_above_hull_meV_per_atom": 33, "magnetic_order": "antiferromagnetic"}, "notes_on_the_results": {"notes": ["The remaining notes are on the crystal's structure and ground state.", "The crystal's relaxation began in space group P-3m1 with 15 atoms in the primitive cell, and didn't keep that symmetry.", "In our tests on oxides of tetravalent or pentavalent Cr, so narrow a gap in r²SCAN with a U was typically a quarter of HSE06's. So it may be several times too narrow, though the only one that we could set against measurement was too wide."]}, "run_times": {"this_property": ["Our DFT code, r²SCAN+U single point with Bader charges (30 atoms, 120 k-points, spin-polarised): 2.9 min on 16 vCPUs (AMD EPYC)."]}}